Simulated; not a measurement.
{"formula": "Cs3DyY2S6", "space_group": "C2/m", "property": "band gap", "method": {"name": "HSE06, without phonons or spin–orbit coupling", "program": "our DFT code", "known_error": "In our tests on six semiconductors with 4f electrons in the core, HSE06's gap was narrower than the measured one, mostly an edge of absorption, by 0.35 eV on average and by up to 0.6."}, "notes": ["HSE06's band edges were sought on its k-mesh, at points where the ground state's bands lie at or near their edges, and where its own levels pointed to a narrower gap. So a place that symmetry doesn't fix is usually taken from those bands, and is only rough.", "Real 4f levels can lie within the gap, and absorb light below it.", "Coordinates of k are in the reciprocal axes of the conventional cell.", "The remaining notes are on the crystal's structure and ground state.", "Dy is calculated as trivalent, with its 4f electrons held in the core, so their moment and levels are left out. Its PAW file is pslibrary's, regenerated with an added f projector that was set by agreement with VASP."], "structure": {"cell": {"a": 7.03, "b": 12.176, "c": 8.356, "beta": 106.29}, "sites": [["Cs", "2a", 0, 0, 0], ["Cs", "4g", 0, 0.3332, 0], ["Dy", "2d", 0, 0.5, 0.5], ["Y", "4h", 0, 0.1667, 0.5], ["S", "4i", 0.2282, 0, 0.6831], ["S", "8j", 0.2273, 0.3336, 0.683]], "relaxed_in": "r²SCAN+rVV10", "starting_structure": "a calculated one from the Alexandria database"}, "values": {"band_gap_eV": 3.04, "gap_type": "indirect", "valence_top_at": "Γ", "conduction_bottom_at": "zone-boundary point k = (0.5, 0.5, −0.5)", "least_direct_gap_eV": 3.38, "least_direct_gap_at": "near k = (0.5, 0.39, −0.5)"}, "ground_state": {"method": "r²SCAN+rVV10", "program": "our DFT code", "energy_above_hull_meV_per_atom": 3, "band_gap_eV": 2.44, "magnetic_order_without_4f_moments": "none"}, "run_times": {"this_property": ["Our DFT code, HSE06 single point with band energies (12 atoms, 30 k-points, bands at 5 k-points): 3.8 min on 16 vCPUs (Intel Xeon)."]}}